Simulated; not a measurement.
{"formula": "CsAuTe", "space_group": "Pmma", "property": "lattice thermal conductivity", "of": {"temperature_K": 300}, "method": {"name": "the phonons' Boltzmann equation with three-phonon, four-phonon and isotope scattering, and wave-like tunnelling between branches, on forces from r²SCAN+rVV10", "program": "The DFT code, phono3py 4.13 and FourPhonon 1.3, with our own scripts for the force constants", "known_error": "In our test of r²SCAN near 300 K on 7 crystals with such strongly damped phonons, it was typically a factor of 1.4 from the measured value, and mostly too low."}, "notes": ["The conductivity is a mean over directions, for the perfect lattice as it is at 0 K, whether or not that survives to this temperature.", "The force constants were fitted to the forces in 156 randomly displaced supercells, with Born charges found by perturbation theory with r²SCAN.", "The strongest bonds set the cubic forces' share, which says little of a loosely held atom.", "The carriers' medians are weighted by the heat that each mode carries, and that of the free path needn't be the product of the other two. These medians follow whichever modes still carry the heat, so more scattering can raise them.", "The carriers' speed along a direction is only its part that way, and the figures that name no direction are of the mean.", "Branches are counted from the lowest at each wavevector.", "The phonons' mesh has 2,145 wavevectors, and a listed mode's share of the heat is that of all its equivalent wavevectors together. The modes nearest Γ also stand for the longer waves that the mesh misses, so their shares, and those of the lowest frequencies, depend on the mesh. The four-phonon rates are sampled at random, so the lifetime and share of a mode that is scattered mostly that way can be far off.", "Tunnelling between branches is in the conductivity, and is left out of the shares of the heat and of the medians.", "Wavevectors q are in the reciprocal axes of the conventional cell.", "The values leave out spin–orbit coupling.", "The remaining notes are on the crystal's structure and ground state.", "The gap in r²SCAN+rVV10 is typically 20 to 30% too narrow, by our tests.", "With spin–orbit coupling a gap in r²SCAN+rVV10 is usually too narrow, so it needn't be nearer the real one than the gap without."], "caution": "Some of these results are doubtful; see the notes after them.", "structure": {"cell": {"a": 6.051, "b": 5.32, "c": 7.247}, "sites": [["Cs", "2e", 0.25, 0, 0.2882], ["Au", "2b", 0, 0.5, 0], ["Te", "2f", 0.25, 0.5, 0.7054]], "relaxed_in": "r²SCAN+rVV10", "starting_structure": "a measured one from the Crystallography Open Database"}, "values": {"conductivity_W_per_m_K": 0.45, "conductivity_by_axis_W_per_m_K": {"a": 0.64, "b": 0.31, "c": 0.39}, "isotopically_pure_conductivity_W_per_m_K": 0.45, "conductivity_in_100_nm_grains_W_per_m_K": 0.38, "conductivity_by_axis_within_one_100_nm_grain_W_per_m_K": {"a": 0.58, "b": 0.26, "c": 0.31}, "frequency_below_which_heat_is_carried_in_100_nm_grains_cm-1": {"50%": 25, "90%": 137}, "percent_of_heat_by_the_lowest_three_branches_in_100_nm_grains": 64, "lattice_thermal_diffusivity_mm2_per_s": 0.43, "isochoric_heat_capacity_MJ_per_m3_K": 1.05, "heat_carriers": {"median_free_path_nm": 6.0, "median_speed_km_per_s": 1.0, "median_lifetime_ps": 5.6, "percent_of_heat_capacity_that_carries_half_the_heat": 2.3}, "heat_carriers_along_the_best_direction": {"median_speed_km_per_s": 0.91, "median_lifetime_ps": 3.3, "percent_of_heat_capacity_that_carries_half_the_heat": 4.2}, "heat_carriers_along_the_worst_direction": {"median_speed_km_per_s": 0.75, "median_lifetime_ps": 7.7, "percent_of_heat_capacity_that_carries_half_the_heat": 0.62}, "frequency_below_which_heat_is_carried_cm-1": {"50%": 22, "90%": 126}, "percent_of_heat_by_frequency_cm-1": {"0 to 20": 44, "20 to 40": 30, "40 to 60": 11, "60 to 80": 3, "80 to 100": 0, "100 to 120": 0, "120 to 140": 3, "140 to 160": 3, "over 160": 5}, "percent_of_heat_by_branch": {"1": 16, "2": 32, "3": 22, "4": 3, "5": 2, "6": 3, "7 to 18": 21}, "modes_that_carry_the_most_heat": [{"branch": 2, "at": "q = (0, 0, 1/11)", "equivalent_wavevectors": 2, "frequency_cm-1": 6, "speed_km_per_s": 1.5, "lifetime_ps": 180, "percent_of_heat": 3.0}, {"branch": 3, "at": "q = (0, 1/15, 0)", "equivalent_wavevectors": 2, "frequency_cm-1": 8, "speed_km_per_s": 1.9, "lifetime_ps": 88, "percent_of_heat": 2.5}, {"branch": 2, "at": "q = (1/13, 0, 0)", "equivalent_wavevectors": 2, "frequency_cm-1": 6, "speed_km_per_s": 1.4, "lifetime_ps": 150, "percent_of_heat": 2.4}, {"branch": 3, "at": "q = (0, 0, 1/11)", "equivalent_wavevectors": 2, "frequency_cm-1": 9, "speed_km_per_s": 2.0, "lifetime_ps": 63, "percent_of_heat": 2.0}, {"branch": 1, "at": "q = (0, 1/15, 1/11)", "equivalent_wavevectors": 4, "frequency_cm-1": 6, "speed_km_per_s": 1.0, "lifetime_ps": 130, "percent_of_heat": 1.9}, {"branch": 2, "at": "q = (1/13, 1/15, 1/11)", "equivalent_wavevectors": 8, "frequency_cm-1": 8, "speed_km_per_s": 1.1, "lifetime_ps": 46, "percent_of_heat": 1.4}, {"branch": 3, "at": "q = (1/13, 1/15, 1/11)", "equivalent_wavevectors": 8, "frequency_cm-1": 16, "speed_km_per_s": 2.0, "lifetime_ps": 13, "percent_of_heat": 1.2}, {"branch": 3, "at": "q = (1/13, 0, 1/11)", "equivalent_wavevectors": 4, "frequency_cm-1": 14, "speed_km_per_s": 2.1, "lifetime_ps": 20, "percent_of_heat": 1.2}], "heat_capacity_weighted_anharmonic_linewidth_percent_of_frequency": 7.5, "cubic_forces_at_classical_thermal_displacements_percent_of_harmonic": 26, "four_phonon_percent_of_heat_carrying_phonons_scattering": 20, "tunnelling_percent_of_conductivity": 13}, "ground_state": {"method": "r²SCAN+rVV10", "program": "dft", "energy_above_hull_meV_per_atom": 0, "magnetic_order": "none"}, "notes_on_the_results": {"notes": ["The conductivity would be 26% higher without four-phonon scattering, and 2% lower in the relaxation-time approximation.", "Our own correction for the longest sound waves, which phono3py's mesh samples poorly, gives 8% of the conductivity.", "The grains' walls are taken to scatter every phonon. The conductivity in grains includes 0.06 W/(m K) of tunnelling, which was calculated again with the walls' scattering added to the modes' widths. The values by axis within one grain include tunnelling.", "Tunnelling isn't calculated again for the mean values without four-phonon scattering and with one isotope of each element, but is held at 0.06 W/(m K).", "By the fitted force constants, the lowest optical mode at Γ is 38 cm⁻¹, moving the atoms mostly along b, with 86% of its kinetic energy on Te and 14% on Cs; and the lowest mode of the waves that double the cell, at q = (0, 1/2, 1/2), is 22 cm⁻¹, moving the atoms mostly along c, with 60% of its kinetic energy on Au, 26% on Te and 13% on Cs. Under 40 cm⁻¹ the fit can be off by tens of cm⁻¹, and can hide a weak instability. A mode can be low because its atoms are heavy, so these shares needn't show which atom is held most loosely.", "At 300 K its phonons are strongly damped. Heat then also shifts their frequencies, which is left out, and can change the value by a third or more.", "A separate calculation of its harmonic spectrum, by frozen waves, found no imaginary mode at its own wavevectors.", "The remaining notes are on the crystal's structure and ground state.", "Learned potentials relaxed some other structures of this formula and put them higher, and DFT didn't calculate them, so one may still be lower."]}, "run_times": {"this_property": ["Drawing of randomly displaced supercells: 1 s on 4 vCPUs (Intel Xeon).", "r²SCAN+rVV10 single point, 68 runs: from 5 s (30 atoms, 6 k-points) to 20 s (30 atoms, 18 k-points) on 16 vCPUs (AMD EPYC), summing to 13 min.", "r²SCAN+rVV10 single point, 92 runs: from 14 s (18 atoms, 9 k-points) to 32 s (24 atoms, 2×2×2 k-mesh) on 4 vCPUs (AMD EPYC), summing to 34 min.", "r²SCAN DFPT permittivity and Born charges with their ground state (6 atoms, 96 k-points, further k-points of its own for the field's response): 34 s on 16 vCPUs (AMD EPYC).", "phono3py and FourPhonon, phonon Boltzmann transport with three-phonon scattering and randomly sampled four-phonon processes, after a fit of force constants to given forces (6 atoms, 2,145 three-phonon q-points): 3.8 min on 16 vCPUs (Intel Xeon).", "Together these used 6.8 vCPU-hours."]}}